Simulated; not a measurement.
{"pair": "H–Ne", "atomic_numbers": [1, 10], "series": ["Short-range repulsion between H and another atom", "Short-range repulsion between Ne and another atom"], "about": "The energy of two neutral atoms as they're pushed together, over that of the separate atoms in the same method. It sets how an ion scatters and slows in plasma etching, sputtering and implantation. Each value is that of the lowest electronic state found with the nuclei at rest. A real collision can be too fast to stay in that state, and can eject electrons, and in a solid the neighbours change the last few eV.", "method": "All-electron calculations in PySCF, spin-unrestricted, with scalar relativity (spin-free X2C), Gaussian nuclei, density fitting and no spin–orbit coupling. The basis is Dyall's uncontracted all-electron triple-zeta one, to which we added even-tempered diffuse functions, and d and f functions in its gaps. It has no counterpoise correction. Of the functionals, r²SCAN is the main one, and only ωB97M-V has a term for dispersion.", "search": "At each distance r²SCAN searched the spins and the numbers of filled σ, π, δ and φ orbitals, in the like double-zeta basis, with real orbitals and the symmetry C2v. It moved one electron at a time, tried the neighbouring distances' configurations and orbitals, and tried opposite spins on the two atoms. The other methods ranked up to twelve of its configurations within 2 eV of its lowest, in that basis. Its own lowest few and each of theirs were then run in the triple-zeta basis, where each method gives its lowest. They all start from r²SCAN's orbitals, so they can miss a state that it puts higher or lacks, as where Hartree–Fock would part the two spins further, or slide into another of the same symmetry. No solution's stability was tested, so one may be a saddle point, and too high. For each free atom, up to eight within 2 eV were run in every method. A d-block atom was also run from every high-spin filling of its s and d orbitals, and of their hybrids. Under about 100 eV, Hartree–Fock then made a like search of its own for the pair, and gives the lower of its two results. MP2 and CCSD(T) weren't run on that search's states.", "correlated_methods": "CCSD(T) is unrestricted MP2 in the triple-zeta basis, plus the difference between CCSD(T) and MP2 in the double-zeta one, without its highest empty orbitals. For the pair it's the lowest over the configurations that are lowest in r²SCAN, ωB97M-V or MP2. A run with an amplitude over 0.6 has broken down, and isn't counted, for the pair or for an atom. CCSD(T) also needs the same Hartree–Fock determinant in both bases. So under 100 eV it isn't given where a jump in the difference between their MP2 correlation energies suggests otherwise, as at about 0.2% of points. MP2 and CCSD(T) correlate all 11 electrons.", "formulas": "ZBL, Kr–C and Molière aren't calculations of this pair. They're the general screened Coulomb formulas that simulators of sputtering and implantation use, with the last two on Firsov's screening length, as in SDTrimSP's manual (Mutzke et al., report IPP 2019-02).", "numerical_checks": "A sample of 89 pairs was searched again, about twice as widely. Atoms with open d shells are the hardest to search, and there is one such atom in 39 of those pairs, and two in 14. Of the sample's 1845 distances, the second search was over 0.05 eV lower at 5 (at worst by 0.08 eV, for Mg–La at 2.2 Å, or 4% of its energy of 2.11 eV), and the first at 4 (at worst by 0.12 eV, for Br–Zr at 2 Å, or 7.1% of its energy of -1.67 eV). At 24 test geometries of 12 pairs, a much finer grid, exact integrals on the same density, and dropping fewer nearly dependent functions each moved r²SCAN's repulsion by at most 0.004 eV, and at most 0.7%.", "lab_check": "This sort of pair hasn't been checked against measurements, which we have only for pairs of noble gases. Pairs of noble gases missed our check against 26 curves of 14 pairs, which were fitted to the scattering of fast beams between 1954 and 1974, and mostly come from one review (Leonas, Sov. Phys. Usp. 15, 266 (1973)). At the middles of those curves, from 0.4 to 78 eV, r²SCAN's closest approach is off by a mean 5.4% (the mark was 5%, the signed mean is +3.7% and the worst 13%), CCSD(T)'s by 5.4% and the ZBL formula's by 9.7%. In its changes between pairs, of a mean 0.61 Å, r²SCAN is off by 21% (the mark was a third), with the right sign in 219 of the 222 over 0.1 Å.", "free_atoms_in_r²SCAN": {"H": {"spin": 1, "highest_filled_level_eV": -8.03}, "Ne": {"spin": 0, "highest_filled_level_eV": -13.97}}, "energies_eV": [{"distance_Å": 0.05, "r²SCAN": 2137.3, "LDA": 2138.3, "PBE0": 2137.5, "ωB97M-V": 2137.4, "Hartree–Fock": 2137.5, "MP2": 2137.6, "CCSD(T)": 2137.5, "ZBL": 2122.9, "Kr–C": 2222.2, "Molière": 2119.9}, {"distance_Å": 0.07, "r²SCAN": 1381.1, "LDA": 1381.7, "PBE0": 1381.3, "ωB97M-V": 1381.3, "Hartree–Fock": 1381.4, "MP2": 1381.4, "CCSD(T)": 1381.4, "ZBL": 1363.7, "Kr–C": 1443.2, "Molière": 1372.8}, {"distance_Å": 0.1, "r²SCAN": 842.6, "LDA": 842.8, "PBE0": 842.8, "ωB97M-V": 843.0, "Hartree–Fock": 843.0, "MP2": 843.0, "CCSD(T)": 843.0, "ZBL": 824.2, "Kr–C": 883.1, "Molière": 840.5}, {"distance_Å": 0.125, "r²SCAN": 603.6, "LDA": 603.7, "PBE0": 603.8, "ωB97M-V": 604.0, "Hartree–Fock": 604.0, "MP2": 604.0, "CCSD(T)": 604.0, "ZBL": 588.6, "Kr–C": 635.9, "Molière": 606.3}, {"distance_Å": 0.15, "r²SCAN": 450.0, "LDA": 450.0, "PBE0": 450.2, "ωB97M-V": 450.4, "Hartree–Fock": 450.3, "MP2": 450.4, "CCSD(T)": 450.3, "ZBL": 440.5, "Kr–C": 479.7, "Molière": 458.1}, {"distance_Å": 0.2, "r²SCAN": 267.8, "LDA": 267.9, "PBE0": 268.0, "ωB97M-V": 268.1, "Hartree–Fock": 267.9, "MP2": 268.1, "CCSD(T)": 268.1, "ZBL": 270.2, "Kr–C": 299.0, "Molière": 286.2}, {"distance_Å": 0.25, "r²SCAN": 168.3, "LDA": 168.4, "PBE0": 168.3, "ωB97M-V": 168.4, "Hartree–Fock": 168.2, "MP2": 168.5, "CCSD(T)": 168.4, "ZBL": 179.2, "Kr–C": 201.9, "Molière": 193.7}, {"distance_Å": 0.3, "r²SCAN": 109.5, "LDA": 109.6, "PBE0": 109.5, "ωB97M-V": 109.6, "Hartree–Fock": 109.3, "MP2": 109.6, "CCSD(T)": 109.5, "ZBL": 125.0, "Kr–C": 143.7, "Molière": 138.3}, {"distance_Å": 0.35, "r²SCAN": 73.18, "LDA": 73.24, "PBE0": 73.2, "ωB97M-V": 73.25, "Hartree–Fock": 72.95, "MP2": 73.31, "CCSD(T)": 73.22, "ZBL": 90.41, "Kr–C": 106.2, "Molière": 102.9}, {"distance_Å": 0.4, "r²SCAN": 50.09, "LDA": 50.07, "PBE0": 50.08, "ωB97M-V": 50.13, "Hartree–Fock": 49.85, "MP2": 50.2, "CCSD(T)": 50.11, "ZBL": 67.23, "Kr–C": 80.72, "Molière": 78.92}, {"distance_Å": 0.45, "r²SCAN": 35.07, "LDA": 34.96, "PBE0": 35.04, "ωB97M-V": 35.08, "Hartree–Fock": 34.85, "MP2": 35.16, "CCSD(T)": 35.08, "ZBL": 51.11, "Kr–C": 62.68, "Molière": 62.05}, {"distance_Å": 0.5, "r²SCAN": 25.14, "LDA": 24.94, "PBE0": 25.08, "ωB97M-V": 25.14, "Hartree–Fock": 24.97, "MP2": 25.22, "CCSD(T)": 25.14, "ZBL": 39.57, "Kr–C": 49.52, "Molière": 49.78}, {"distance_Å": 0.6, "r²SCAN": 13.98, "LDA": 13.62, "PBE0": 13.91, "ωB97M-V": 13.96, "Hartree–Fock": 13.94, "MP2": 14.07, "CCSD(T)": 13.99, "ZBL": 24.8, "Kr–C": 32.16, "Molière": 33.56}, {"distance_Å": 0.7, "r²SCAN": 8.726, "LDA": 8.267, "PBE0": 8.681, "ωB97M-V": 8.712, "Hartree–Fock": 8.885, "MP2": 8.869, "CCSD(T)": 8.795, "ZBL": 16.28, "Kr–C": 21.76, "Molière": 23.67}, {"distance_Å": 0.8, "r²SCAN": 6.042, "LDA": 5.543, "PBE0": 6.039, "ωB97M-V": 6.045, "Hartree–Fock": 6.416, "MP2": 6.26, "CCSD(T)": 6.194, "ZBL": 11.08, "Kr–C": 15.19, "Molière": 17.23}, {"distance_Å": 0.9, "r²SCAN": 4.444, "LDA": 3.965, "PBE0": 4.479, "ωB97M-V": 4.479, "Hartree–Fock": 4.974, "MP2": 4.723, "CCSD(T)": 4.664, "ZBL": 7.757, "Kr–C": 10.87, "Molière": 12.83}, {"distance_Å": 1.0, "r²SCAN": 3.326, "LDA": 2.905, "PBE0": 3.387, "ωB97M-V": 3.404, "Hartree–Fock": 3.904, "MP2": 3.627, "CCSD(T)": 3.57, "ZBL": 5.557, "Kr–C": 7.949, "Molière": 9.717}, {"distance_Å": 1.1, "r²SCAN": 2.478, "LDA": 2.127, "PBE0": 2.555, "ωB97M-V": 2.592, "Hartree–Fock": 3.025, "MP2": 2.767, "CCSD(T)": 2.714, "ZBL": 4.056, "Kr–C": 5.913, "Molière": 7.453}, {"distance_Å": 1.2, "r²SCAN": 1.83, "LDA": 1.54, "PBE0": 1.913, "ωB97M-V": 1.965, "Hartree–Fock": 2.31, "MP2": 2.088, "CCSD(T)": 2.041, "ZBL": 3.007, "Kr–C": 4.466, "Molière": 5.774}, {"distance_Å": 1.3, "r²SCAN": 1.341, "LDA": 1.101, "PBE0": 1.423, "ωB97M-V": 1.484, "Hartree–Fock": 1.745, "MP2": 1.561, "CCSD(T)": 1.52, "ZBL": 2.258, "Kr–C": 3.417, "Molière": 4.509}, {"distance_Å": 1.4, "r²SCAN": 0.975, "LDA": 0.776, "PBE0": 1.052, "ωB97M-V": 1.118, "Hartree–Fock": 1.307, "MP2": 1.159, "CCSD(T)": 1.124, "ZBL": 1.716, "Kr–C": 2.643, "Molière": 3.544}, {"distance_Å": 1.5, "r²SCAN": 0.703, "LDA": 0.538, "PBE0": 0.774, "ωB97M-V": 0.842, "Hartree–Fock": 0.972, "MP2": 0.854, "CCSD(T)": 0.825, "ZBL": 1.316, "Kr–C": 2.065, "Molière": 2.801}, {"distance_Å": 1.6, "r²SCAN": 0.503, "LDA": 0.365, "PBE0": 0.567, "ωB97M-V": 0.635, "Hartree–Fock": 0.719, "MP2": 0.625, "CCSD(T)": 0.602, "ZBL": 1.019, "Kr–C": 1.627, "Molière": 2.224}, {"distance_Å": 1.8, "r²SCAN": 0.25, "LDA": 0.153, "PBE0": 0.299, "ωB97M-V": 0.363, "Hartree–Fock": 0.388, "MP2": 0.329, "CCSD(T)": 0.314, "ZBL": 0.625, "Kr–C": 1.031, "Molière": 1.419}, {"distance_Å": 2.0, "r²SCAN": 0.118, "LDA": 0.049, "PBE0": 0.154, "ωB97M-V": 0.208, "Hartree–Fock": 0.205, "MP2": 0.168, "CCSD(T)": 0.158, "ZBL": 0.394, "Kr–C": 0.668, "Molière": 0.917}, {"distance_Å": 2.2, "r²SCAN": 0.051, "LDA": 0.002, "PBE0": 0.077, "ωB97M-V": 0.12, "Hartree–Fock": 0.107, "MP2": 0.083, "CCSD(T)": 0.077, "ZBL": 0.255, "Kr–C": 0.44, "Molière": 0.598}, {"distance_Å": 2.4, "r²SCAN": 0.018, "LDA": -0.016, "PBE0": 0.037, "ωB97M-V": 0.068, "Hartree–Fock": 0.055, "MP2": 0.039, "CCSD(T)": 0.035, "ZBL": 0.168, "Kr–C": 0.294, "Molière": 0.394}], "closest_approach": {"about": "The turning point of a head-on collision with that energy in the centre-of-mass frame, by interpolating each method's energies.", "values": [{"energy_eV": 1, "distance_Å": {"r²SCAN": 1.392, "LDA": 1.328, "PBE0": 1.417, "ωB97M-V": 1.439, "Hartree–Fock": 1.491, "MP2": 1.449, "CCSD(T)": 1.438, "ZBL": 1.607, "Kr–C": 1.814, "Molière": 1.96}, "formulas'_errors_in_%_of_r²SCAN's_distance": {"ZBL": 15.5, "Kr–C": 30.3, "Molière": 40.8}, "of_the_methods_but_Hartree–Fock": {"spread_in_%_of_r²SCAN's_distance": 8.7, "against_ZBL": "all stop the atoms closer together"}}, {"energy_eV": 3, "distance_Å": {"r²SCAN": 1.035, "LDA": 0.99, "PBE0": 1.043, "ωB97M-V": 1.046, "Hartree–Fock": 1.103, "MP2": 1.07, "CCSD(T)": 1.064, "ZBL": 1.201, "Kr–C": 1.35, "Molière": 1.471}, "formulas'_errors_in_%_of_r²SCAN's_distance": {"ZBL": 16.0, "Kr–C": 30.4, "Molière": 42.1}, "of_the_methods_but_Hartree–Fock": {"spread_in_%_of_r²SCAN's_distance": 7.8, "against_ZBL": "all stop the atoms closer together"}}, {"energy_eV": 10, "distance_Å": {"r²SCAN": 0.668, "LDA": 0.659, "PBE0": 0.667, "ωB97M-V": 0.668, "Hartree–Fock": 0.671, "MP2": 0.671, "CCSD(T)": 0.67, "ZBL": 0.828, "Kr–C": 0.926, "Molière": 0.989}, "formulas'_errors_in_%_of_r²SCAN's_distance": {"ZBL": 23.9, "Kr–C": 38.5, "Molière": 48.0}, "of_the_methods_but_Hartree–Fock": {"spread_in_%_of_r²SCAN's_distance": 1.8, "against_ZBL": "all stop the atoms closer together"}}, {"energy_eV": 30, "distance_Å": {"r²SCAN": 0.473, "LDA": 0.4723, "PBE0": 0.4728, "ωB97M-V": 0.473, "Hartree–Fock": 0.472, "MP2": 0.4734, "CCSD(T)": 0.473, "ZBL": 0.558, "Kr–C": 0.617, "Molière": 0.631}, "formulas'_errors_in_%_of_r²SCAN's_distance": {"ZBL": 17.9, "Kr–C": 30.5, "Molière": 33.4}, "of_the_methods_but_Hartree–Fock": {"spread_in_%_of_r²SCAN's_distance": 0.2, "against_ZBL": "all stop the atoms closer together"}}, {"energy_eV": 100, "distance_Å": {"r²SCAN": 0.311, "LDA": 0.3111, "PBE0": 0.311, "ωB97M-V": 0.3111, "Hartree–Fock": 0.3107, "MP2": 0.3112, "CCSD(T)": 0.3111, "ZBL": 0.3339, "Kr–C": 0.3606, "Molière": 0.3551}, "formulas'_errors_in_%_of_r²SCAN's_distance": {"ZBL": 7.4, "Kr–C": 16.0, "Molière": 14.2}, "of_the_methods_but_Hartree–Fock": {"spread_in_%_of_r²SCAN's_distance": 0.1, "against_ZBL": "all stop the atoms closer together"}}, {"energy_eV": 300, "distance_Å": {"r²SCAN": 0.1885, "LDA": 0.1885, "PBE0": 0.1885, "ωB97M-V": 0.1886, "Hartree–Fock": 0.1885, "MP2": 0.1886, "CCSD(T)": 0.1885, "ZBL": 0.1884, "Kr–C": 0.1996, "Molière": 0.1945}, "formulas'_errors_in_%_of_r²SCAN's_distance": {"ZBL": 0.0, "Kr–C": 5.9, "Molière": 3.2}, "of_the_methods_but_Hartree–Fock": {"spread_in_%_of_r²SCAN's_distance": 0.1, "against_ZBL": "all stop the atoms farther apart"}}, {"energy_eV": 1000, "distance_Å": {"r²SCAN": 0.0886, "LDA": 0.0887, "PBE0": 0.0887, "ωB97M-V": 0.0887, "Hartree–Fock": 0.0887, "MP2": 0.0887, "CCSD(T)": 0.0887, "ZBL": 0.0875, "Kr–C": 0.0916, "Molière": 0.0884}, "formulas'_errors_in_%_of_r²SCAN's_distance": {"ZBL": -1.3, "Kr–C": 3.3, "Molière": -0.3}, "of_the_methods_but_Hartree–Fock": {"spread_in_%_of_r²SCAN's_distance": 0.0, "against_ZBL": "all stop the atoms farther apart"}}]}, "momentum_transfer_cross_section": {"about": "The classical scattering integral of 1 − cos θ over the impact area, at that energy in the centre-of-mass frame, by our own quadrature. A calculated curve counts only where it's positive, so the pair's attraction is left out. The nuclear stopping is the energy that the moving atom loses to one at rest, integrated over the impact area, and so is that area times half its loss in a head-on collision. It's for the elements' mean masses, and leaves out electronic stopping.", "values": [{"energy_eV": 100, "area_Å²": {"r²SCAN": 0.406, "LDA": 0.406, "PBE0": 0.406, "ωB97M-V": 0.406, "Hartree–Fock": 0.405, "MP2": 0.406, "CCSD(T)": 0.406, "ZBL": 0.513, "Kr–C": 0.614, "Molière": 0.616}, "formulas'_errors_in_%_of_r²SCAN's_area": {"ZBL": 26.4, "Kr–C": 51.1, "Molière": 51.7}, "nuclear_stopping": {"H on Ne": {"energy_in_the_laboratory_eV": 105, "eV_Å²": {"r²SCAN": 3.86, "ZBL": 4.88}}, "Ne on H": {"energy_in_the_laboratory_eV": 2102, "eV_Å²": {"r²SCAN": 77.4, "ZBL": 97.8}}}}, {"energy_eV": 300, "area_Å²": {"r²SCAN": 0.17, "LDA": 0.17, "PBE0": 0.17, "ωB97M-V": 0.17, "Hartree–Fock": 0.169, "MP2": 0.17, "CCSD(T)": 0.17, "ZBL": 0.183, "Kr–C": 0.21, "Molière": 0.203}, "formulas'_errors_in_%_of_r²SCAN's_area": {"ZBL": 8.0, "Kr–C": 23.9, "Molière": 19.4}, "nuclear_stopping": {"H on Ne": {"energy_in_the_laboratory_eV": 315, "eV_Å²": {"r²SCAN": 4.84, "ZBL": 5.23}}, "Ne on H": {"energy_in_the_laboratory_eV": 6306, "eV_Å²": {"r²SCAN": 97.0, "ZBL": 105.0}}}}, {"energy_eV": 1000, "area_Å²": {"r²SCAN": 0.0475, "LDA": 0.0476, "PBE0": 0.0476, "ωB97M-V": 0.0476, "Hartree–Fock": 0.0475, "MP2": 0.0476, "CCSD(T)": 0.0476, "ZBL": 0.047, "Kr–C": 0.0524, "Molière": 0.0495}, "formulas'_errors_in_%_of_r²SCAN's_area": {"ZBL": -1.1, "Kr–C": 10.3, "Molière": 4.1}, "nuclear_stopping": {"H on Ne": {"energy_in_the_laboratory_eV": 1050, "eV_Å²": {"r²SCAN": 4.52, "ZBL": 4.47}}, "Ne on H": {"energy_in_the_laboratory_eV": 21020, "eV_Å²": {"r²SCAN": 90.5, "ZBL": 89.5}}}}]}, "electronic_states": {"about": "In r²SCAN. The screening is the energy as a share of the bare nuclei's repulsion. The spin is the excess of electrons with one spin over those with the other, or 2S. Where S² is well over S(S + 1), the determinant mixes several spin states, and its spin needn't be the true ground state's. Other methods' spins are given where their lowest configuration's differs. A dipole is positive if the second atom's end is. The next configuration's energy is over the lowest's, and is given only where one that was run lies within 1 eV. It has to differ in its numbers of σ, π, δ or φ electrons, or of doubly filled orbitals.", "values": [{"distance_Å": 0.05, "screening": 0.742, "electrons": "7 σ, 4 π", "spin": 1, "S²": 0.75, "highest_filled_level_eV": -3.04, "dipole_D": 0.21, "starts_tried": 5}, {"distance_Å": 0.07, "screening": 0.671, "electrons": "7 σ, 4 π", "spin": 1, "S²": 0.75, "highest_filled_level_eV": -3.01, "dipole_D": 0.44, "starts_tried": 6}, {"distance_Å": 0.1, "screening": 0.585, "electrons": "7 σ, 4 π", "spin": 1, "S²": 0.75, "highest_filled_level_eV": -2.99, "dipole_D": 0.86, "starts_tried": 6}, {"distance_Å": 0.125, "screening": 0.524, "electrons": "7 σ, 4 π", "spin": 1, "S²": 0.75, "highest_filled_level_eV": -2.98, "dipole_D": 1.23, "starts_tried": 6}, {"distance_Å": 0.15, "screening": 0.469, "electrons": "7 σ, 4 π", "spin": 1, "S²": 0.75, "highest_filled_level_eV": -2.98, "dipole_D": 1.52, "starts_tried": 6}, {"distance_Å": 0.2, "screening": 0.372, "electrons": "7 σ, 4 π", "spin": 1, "S²": 0.75, "highest_filled_level_eV": -2.99, "dipole_D": 1.89, "starts_tried": 6}, {"distance_Å": 0.25, "screening": 0.292, "electrons": "7 σ, 4 π", "spin": 1, "S²": 0.75, "highest_filled_level_eV": -3.0, "dipole_D": 2.04, "starts_tried": 6}, {"distance_Å": 0.3, "screening": 0.228, "electrons": "7 σ, 4 π", "spin": 1, "S²": 0.75, "highest_filled_level_eV": -3.01, "dipole_D": 2.09, "starts_tried": 6}, {"distance_Å": 0.35, "screening": 0.178, "electrons": "7 σ, 4 π", "spin": 1, "S²": 0.75, "highest_filled_level_eV": -3.02, "dipole_D": 2.1, "starts_tried": 6}, {"distance_Å": 0.4, "screening": 0.139, "electrons": "7 σ, 4 π", "spin": 1, "S²": 0.75, "highest_filled_level_eV": -3.03, "dipole_D": 2.11, "starts_tried": 6}, {"distance_Å": 0.45, "screening": 0.11, "electrons": "7 σ, 4 π", "spin": 1, "S²": 0.75, "highest_filled_level_eV": -3.03, "dipole_D": 2.12, "starts_tried": 6}, {"distance_Å": 0.5, "screening": 0.0873, "electrons": "7 σ, 4 π", "spin": 1, "S²": 0.75, "highest_filled_level_eV": -3.04, "dipole_D": 2.17, "starts_tried": 6}, {"distance_Å": 0.6, "screening": 0.0582, "electrons": "7 σ, 4 π", "spin": 1, "S²": 0.75, "highest_filled_level_eV": -3.07, "dipole_D": 2.32, "starts_tried": 6}, {"distance_Å": 0.7, "screening": 0.0424, "electrons": "7 σ, 4 π", "spin": 1, "S²": 0.75, "highest_filled_level_eV": -3.14, "dipole_D": 2.52, "starts_tried": 6}, {"distance_Å": 0.8, "screening": 0.0336, "electrons": "7 σ, 4 π", "spin": 1, "S²": 0.75, "highest_filled_level_eV": -3.26, "dipole_D": 2.63, "starts_tried": 6}, {"distance_Å": 0.9, "screening": 0.0278, "electrons": "7 σ, 4 π", "spin": 1, "S²": 0.75, "highest_filled_level_eV": -3.5, "dipole_D": 2.51, "starts_tried": 6}, {"distance_Å": 1.0, "screening": 0.0231, "electrons": "7 σ, 4 π", "spin": 1, "S²": 0.75, "highest_filled_level_eV": -3.9, "dipole_D": 2.19, "starts_tried": 6}, {"distance_Å": 1.1, "screening": 0.0189, "electrons": "7 σ, 4 π", "spin": 1, "S²": 0.75, "highest_filled_level_eV": -4.44, "dipole_D": 1.81, "starts_tried": 5}, {"distance_Å": 1.2, "screening": 0.0153, "electrons": "7 σ, 4 π", "spin": 1, "S²": 0.75, "highest_filled_level_eV": -5.01, "dipole_D": 1.47, "starts_tried": 5}, {"distance_Å": 1.3, "screening": 0.0121, "electrons": "7 σ, 4 π", "spin": 1, "S²": 0.75, "highest_filled_level_eV": -5.57, "dipole_D": 1.19, "starts_tried": 5}, {"distance_Å": 1.4, "screening": 0.00948, "electrons": "7 σ, 4 π", "spin": 1, "S²": 0.75, "highest_filled_level_eV": -6.07, "dipole_D": 0.95, "starts_tried": 5}, {"distance_Å": 1.5, "screening": 0.00733, "electrons": "7 σ, 4 π", "spin": 1, "S²": 0.75, "highest_filled_level_eV": -6.5, "dipole_D": 0.76, "starts_tried": 5}, {"distance_Å": 1.6, "screening": 0.00559, "electrons": "7 σ, 4 π", "spin": 1, "S²": 0.75, "highest_filled_level_eV": -6.85, "dipole_D": 0.6, "starts_tried": 5}, {"distance_Å": 1.8, "screening": 0.00313, "electrons": "7 σ, 4 π", "spin": 1, "S²": 0.75, "highest_filled_level_eV": -7.36, "dipole_D": 0.37, "starts_tried": 5}, {"distance_Å": 2.0, "screening": 0.00164, "electrons": "7 σ, 4 π", "spin": 1, "S²": 0.75, "highest_filled_level_eV": -7.66, "dipole_D": 0.22, "starts_tried": 5}, {"distance_Å": 2.2, "screening": 0.000777, "electrons": "7 σ, 4 π", "spin": 1, "S²": 0.75, "highest_filled_level_eV": -7.83, "dipole_D": 0.13, "starts_tried": 5}, {"distance_Å": 2.4, "screening": 0.000307, "electrons": "7 σ, 4 π", "spin": 1, "S²": 0.75, "highest_filled_level_eV": -7.93, "dipole_D": 0.07, "starts_tried": 5}]}, "convergence_with_the_basis": [{"distance_Å": 0.05, "r²SCAN_eV": {"double_zeta": 2137.8, "triple_zeta": 2137.3, "quadruple_zeta": 2137.3}, "triple_over_quadruple_in_%": 0.0}, {"distance_Å": 0.2, "r²SCAN_eV": {"double_zeta": 268.3, "triple_zeta": 267.8, "quadruple_zeta": 267.7}, "triple_over_quadruple_in_%": 0.0}, {"distance_Å": 0.45, "r²SCAN_eV": {"double_zeta": 35.37, "triple_zeta": 35.07, "quadruple_zeta": 35.01}, "triple_over_quadruple_in_%": 0.2}, {"distance_Å": 1.0, "r²SCAN_eV": {"double_zeta": 3.403, "triple_zeta": 3.326, "quadruple_zeta": 3.317}, "triple_over_quadruple_in_%": 0.3}], "against_VASP": {"about": "How close VASP's PAW files can come. These are other runs than those above: r²SCAN without spin and with Fermi smearing of 0.3 eV, for the pair and its atoms, so that both codes treat spin and occupations alike. The values are free energies. VASP had its PBE-made files, a cubic box of 11 Å and the stated cutoff. Its error is against PySCF with all electrons, and includes those of its frozen cores, its overlapping spheres, its cutoff and its box, and that of PySCF's basis. The box's reached 3.5% in tests with Cs, at 3 eV. VASP's error is given as a percentage only where the all-electron repulsion is over 3 eV. A null is a run that didn't converge or finish, as VASP's may not where its spheres overlap far.", "values": [{"distance_Å": 0.25, "all_electrons_eV": 167.3, "VASP_eV": {"H and Ne at 400 eV": 201.4, "H_h_GW and Ne_GW at 900 eV": 208.9}, "error_in_%": {"H and Ne at 400 eV": 20.4, "H_h_GW and Ne_GW at 900 eV": 24.9}}, {"distance_Å": 0.3, "all_electrons_eV": 108.6, "VASP_eV": {"H and Ne at 400 eV": 136.0, "H_h_GW and Ne_GW at 900 eV": 141.3}, "error_in_%": {"H and Ne at 400 eV": 25.3, "H_h_GW and Ne_GW at 900 eV": 30.1}}, {"distance_Å": 0.35, "all_electrons_eV": 72.28, "VASP_eV": {"H and Ne at 400 eV": 93.24, "H_h_GW and Ne_GW at 900 eV": 96.49}, "error_in_%": {"H and Ne at 400 eV": 29.0, "H_h_GW and Ne_GW at 900 eV": 33.5}}, {"distance_Å": 0.4, "all_electrons_eV": 49.19, "VASP_eV": {"H and Ne at 400 eV": 64.53, "H_h_GW and Ne_GW at 900 eV": 66.18}, "error_in_%": {"H and Ne at 400 eV": 31.2, "H_h_GW and Ne_GW at 900 eV": 34.5}}, {"distance_Å": 0.45, "all_electrons_eV": 34.17, "VASP_eV": {"H and Ne at 400 eV": 45.0, "H_h_GW and Ne_GW at 900 eV": 45.49}, "error_in_%": {"H and Ne at 400 eV": 31.7, "H_h_GW and Ne_GW at 900 eV": 33.1}}, {"distance_Å": 0.5, "all_electrons_eV": 24.25, "VASP_eV": {"H and Ne at 400 eV": 31.64, "H_h_GW and Ne_GW at 900 eV": 31.39}, "error_in_%": {"H and Ne at 400 eV": 30.5, "H_h_GW and Ne_GW at 900 eV": 29.5}}, {"distance_Å": 0.6, "all_electrons_eV": 13.11, "VASP_eV": {"H and Ne at 400 eV": 16.24, "H_h_GW and Ne_GW at 900 eV": 15.51}, "error_in_%": {"H and Ne at 400 eV": 23.9, "H_h_GW and Ne_GW at 900 eV": 18.3}}, {"distance_Å": 0.7, "all_electrons_eV": 7.908, "VASP_eV": {"H and Ne at 400 eV": 9.057, "H_h_GW and Ne_GW at 900 eV": 8.53}, "error_in_%": {"H and Ne at 400 eV": 14.5, "H_h_GW and Ne_GW at 900 eV": 7.9}}, {"distance_Å": 0.8, "all_electrons_eV": 5.305, "VASP_eV": {"H and Ne at 400 eV": 5.668, "H_h_GW and Ne_GW at 900 eV": 5.428}, "error_in_%": {"H and Ne at 400 eV": 6.9, "H_h_GW and Ne_GW at 900 eV": 2.3}}, {"distance_Å": 0.9, "all_electrons_eV": 3.813, "VASP_eV": {"H and Ne at 400 eV": 3.938, "H_h_GW and Ne_GW at 900 eV": 3.843}, "error_in_%": {"H and Ne at 400 eV": 3.3, "H_h_GW and Ne_GW at 900 eV": 0.8}}, {"distance_Å": 1.0, "all_electrons_eV": 2.819, "VASP_eV": {"H and Ne at 400 eV": 2.88, "H_h_GW and Ne_GW at 900 eV": 2.836}}, {"distance_Å": 1.1, "all_electrons_eV": 2.09, "VASP_eV": {"H and Ne at 400 eV": 2.125, "H_h_GW and Ne_GW at 900 eV": 2.104}}, {"distance_Å": 1.2, "all_electrons_eV": 1.542, "VASP_eV": {"H and Ne at 400 eV": 1.556, "H_h_GW and Ne_GW at 900 eV": 1.552}}]}, "run_times": ["a free atom's levels in PySCF, in r²SCAN and then Hartree–Fock, to choose its frozen core, 2 runs (1 atoms): 2 s each on 16 vCPUs (AMD EPYC).", "all-electron runs of a free atom in PySCF: a search of its configurations in r²SCAN, and then LDA, PBE0, ωB97M-V, Hartree–Fock, MP2 and CCSD(T), 2 runs (1 atoms): 5 to 9 s each on 16 vCPUs (AMD EPYC).", "all-electron runs of the pair at each distance in PySCF: a search of its configurations in r²SCAN, and then LDA, PBE0, ωB97M-V, Hartree–Fock, MP2 and CCSD(T) (2 atoms): 91 s on 16 vCPUs (AMD EPYC).", "a search of the pair's configurations, in all-electron Hartree–Fock in PySCF (2 atoms): 17 s on 16 vCPUs (AMD EPYC).", "all-electron r²SCAN single points without spin in PySCF, of the pair and its atoms (2 atoms): 10 s on 16 vCPUs (AMD EPYC)."]}